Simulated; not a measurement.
{"formula": "KTbMo2O8", "space_group": "Pbcn", "property": "band gap under pressure", "method": {"name": "r²SCAN, from cells of slightly less and more volume with the shape and atoms relaxed, at 0 K", "program": "our DFT code", "known_error": "In our tests of r²SCAN on nine mostly stiff crystals without moments, the gap's dE/d ln V was on average 1.0 eV from the measured one and its dE/dP 7 meV per GPa, though a soft crystal's error per GPa can be many times that; none of those tests used our PAW files with 4f in the core."}, "notes": ["With 4f held in the core, the band edges are those of the other electrons, and the real crystal may have a 4f level between them.", "The remaining notes are on the crystal's structure and ground state.", "Tb is calculated as trivalent, with its 4f electrons held in the core, so their moment and levels are left out. Its PAW file is pslibrary's, regenerated with an added f projector that was set by agreement with VASP.", "Tb's filled 4f level can really lie above the anions' bands, and narrow the gap greatly.", "The gap in r²SCAN is usually too narrow, unless a real 4f level lies inside it."], "caution": "Some of these results are doubtful; see the notes after them.", "values": {"gap_slope_with_pressure_meV_per_GPa": -3.1, "gap_slope_with_log_volume_eV": 0.09, "least_direct_gap_slope_with_log_volume_eV": 0.09, "hydrostatic_bulk_modulus_GPa": 30.4}, "structure": {"cell": {"a": 5.081, "b": 18.442, "c": 7.965}, "sites": [["K", "4c", 0, 0.227, 0.25], ["Tb", "4c", 0, 0.9953, 0.25], ["Mo", "8d", 0.02, 0.3986, 0.512], ["O", "8d", 0.1078, 0.3122, 0.9816], ["O", "8d", 0.2298, 0.4013, 0.3353], ["O", "8d", 0.24, 0.4065, 0.6862], ["O", "8d", 0.2497, 0.465, 0.0028]], "relaxed_in": "r²SCAN", "starting_structure": "a measured one from the Crystallography Open Database"}, "ground_state": {"method": "r²SCAN", "program": "our DFT code", "energy_above_hull_meV_per_atom": 0, "band_gap_eV": 3.96, "magnetic_order_without_4f_moments": "none"}, "notes_on_the_results": {"notes": ["With 2% less and more volume (steps of 0.02 in ln V), and the shape and atoms relaxed, the pressure changes by +0.63 and −0.59 GPa, which is a bulk modulus of 30.4 GPa. Each 1% of volume changes a by 0.10%, b by 0.79% and c by 0.11%.", "The r²SCAN gap changes by −5 meV when squeezed and by −1 meV when stretched, so dE/d ln V is 0.09 eV and dE/dP is −3.1 meV per GPa. The two sides differ, so that slope is rough.", "The gap stays direct, so the least direct gap has nearly the same slope.", "A slope of under 1 eV in the volume is within the method's error, so even its sign is unsure."]}, "run_times": {"this_property": ["Our DFT code, r²SCAN relaxation in a fixed cell, 8 runs (48 atoms, 48 k-points): from 66 s (1 step) to 3.6 min (6 steps) on 16 vCPUs (Intel Xeon), summing to 15 min.", "Our DFT code, r²SCAN single point with band energies, 3 runs (48 atoms, 12 k-points, bands at 24 k-points): 23 to 38 s each on 16 vCPUs (Intel Xeon), summing to 98 s.", "Together these used 4.3 vCPU-hours."]}}